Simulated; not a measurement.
{"formula": "Ca3CoN3", "space_group": "P6_3/m", "property": "electric field gradients and quadrupole couplings", "method": {"name": "r²SCAN", "program": "dft", "known_error": "In our tests on 74 crystals, none a known magnet or with a U, 83 quadrupole couplings lay typically 10% from the measured ones, but small ones can be far off, and in four salts with nearly degenerate d orbitals Fe's Mössbauer splittings were mostly 1.6 to 3 times too large."}, "notes": ["The gradients are for atoms at rest. Vzz is the tensor's principal value of largest size. A coupling is the size of eQVzz/h, for the isotope's tabulated quadrupole moment Q (Stone, IAEA, INDC(NDS)-0833, 2021).", "The gradients are those of the magnetic state, whose order, uneven filling of the orbitals or slight distortion can give a site a gradient or an asymmetry that the structure's symmetry forbids. Where it makes a site's atoms differ, the largest is given. An NQR line leaves out the hyperfine field of that order, which would split it.", "The remaining notes are on the crystal's structure and ground state.", "r²SCAN can choose the wrong magnetic order, or give one to a crystal that really has none."], "caution": "The crystal's structure or ground state is in some doubt; see the notes after the results.", "values": {"sites": {"Ca": {"Vzz_1e21_V_per_m2": 4.46, "asymmetry": 0.06, "isotope": "43Ca", "quadrupole_coupling_size_MHz": 4.4, "highest_NQR_line_MHz": 0.943}, "Co": {"Vzz_1e21_V_per_m2": 10.9, "asymmetry": 0.0, "Vzz_axis": "along c", "isotope": "59Co", "quadrupole_coupling_size_MHz": 110, "highest_NQR_line_MHz": 23.6}, "N": {"Vzz_1e21_V_per_m2": -1.61, "asymmetry": 0.71, "isotope": "14N", "quadrupole_coupling_size_MHz": 0.798, "highest_NQR_line_MHz": 0.74}}}, "structure": {"cell": {"a": 7.178, "c": 4.942}, "sites": [["Ca", "6h", 0.3609, 0.0762, 0.25], ["Co", "2c", "1/3", "2/3", 0.25], ["N", "6h", 0.097, 0.6971, 0.25]], "relaxed_in": "r²SCAN", "starting_structure": "a calculated one from the Materials Project"}, "ground_state": {"method": "r²SCAN", "program": "dft", "energy_above_hull_meV_per_atom": 0, "magnetic_order": "antiferromagnetic", "kind_of_order_is_decided_in_this_method": false}, "notes_on_the_results": {"notes": ["By Löwdin's projections, Co's d orbitals hold 7.31 electrons, and dxy + dx²−y² − (dxz + dyz)/2 − dz² is −0.32, with z along the axis of Vzz. These counts move charge from anions to cations, so they compare only between sites with like neighbours, and to about 0.03 electron. A positive imbalance makes Vzz more positive, but uneven p orbitals, which aren't counted, often outweigh it.", "The remaining notes are on the crystal's structure and ground state.", "Learned potentials relaxed some other structures of this formula and put them higher, and DFT didn't calculate them, so one may still be lower.", "The magnetic order is undecided, since the states that were compared may fill their orbitals differently.", "Without a U, the gap in r²SCAN of a compound with moments on an open d shell can be several times too narrow."]}, "run_times": {"this_property": ["r²SCAN single point with electric field gradients (28 atoms, 100 k-points, spin-polarised): 41 s on 16 vCPUs (AMD EPYC).", "r²SCAN single point (28 atoms, 100 k-points, spin-polarised): 66 s on 16 vCPUs (AMD EPYC).", "Together these used 29 vCPU-minutes."]}}